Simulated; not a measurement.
{"property": "binding of a point defect to a dislocation", "host": "C", "host_structure": "diamond-cubic", "dislocation": "30° Shockley partial", "burgers_vector": "1/6⟨112⟩, 1.45 Å long", "line": "⟨110⟩", "glide_plane": "{111}", "form": "glide set, with its core atoms paired along the line", "defect": "Ge in place of C", "series": ["Substitutes for C, and its vacancy, at the 30° Shockley partial in diamond, by defect", "Ge in place of C at the dislocations of diamond, by dislocation", "Substitutional Ge at the 30° Shockley partial in diamond-cubic elements, by host"], "definition": "The defect's energy in the perfect crystal less that at its best place found at the core, each over the same cell without it, so that a positive value means attraction. The defect is defined by the atoms added and removed, and may take any shape. The main value has the Fermi level at the middle of each method's own gap, and on each side the charge that HSE06 makes stable there, among those found. The cores' own bands keep their filling.", "cell": "A periodic cell of 576 atoms, 10.1 Å long along the line, has two straight dislocations of opposite sign, joined by a ribbon of intrinsic stacking fault. Each lies 11 Å from the nearest other, and the cell was strained to cancel its mean stress, except along the line. One dislocation takes the defect.", "method": "Plane-wave PAW DFT in our DFT code, at 0 K, with no vibrations or spin–orbit coupling. Every run has a cutoff of 330 eV (the middle of its fade, and below the program's default for many elements) and Gaussian smearing of 0.01 eV. r²SCAN relaxed the structures, at its own lattice. The values in HSE06 and a dielectric-dependent r²SCAN hybrid (17.3% exact exchange, which is 1/ε∞ in r²SCAN) are single points on those. Each supercell's energy follows our DFT code's search for lower electronic states, magnetic ones included. The reference is a perfect supercell of 576 atoms with the same length along the line. Forces are under 0.02 eV/Å, at the k-point (¼, ¼, ¼). Charged cells have Kumagai and Oba's correction, with r²SCAN's static permittivity (a mean of 5.8), and the two cells are aligned by the potential at the atoms farthest from the cores. A charge counts only where our own test finds its carriers bound to the defect, and not spread through the cell or along a core. A carrier that only a hybrid's own relaxation would trap is missed.", "search": "At the core the learned potential PET-MAD made 79 relaxations, from unlike sites and from random leaps. At each charge of the main search another learned potential relaxed 56 starts. DFT relaxed 16 structures: the lowest of those and some sites picked for their strain or bonding, and at other charges its own lowest and some with a bond opened. The perfect crystal was searched likewise, with 3 in DFT.", "known_errors": "This kind of calculation missed its small check against measurements. In Si, r²SCAN binds neutral O 44% and neutral B 90% more strongly than measured, and neutral Au 53% more weakly, though measurements average over sites. A weaker check of sites, mostly against images of nitride alloys, passed with 9 of 10: in eight cases in GaN, AlN and diamond (four from one experiment) r²SCAN puts the solute on the observed side of the core, as its size alone would, and in GaN it picks the dislocation that gathers more Al, but not the one that gathers more Mg. Binding energies in other hosts, and the charge levels, are unchecked. In 15 repeats, a cell with 1.8 times the atoms changed r²SCAN's binding by 0.025 eV (3%) on average, and by up to 0.08 eV (20%) for a charged dopant in GaAs. In 5, a longer line changed it by 0.016 eV (1%) on average. In 29 random cases, two searches from different seeds, one twice as wide and neither with exchanges of atoms, gave main values within 0.05 eV in 25. For a vacancy and an interstitial in SiC they differed by 0.6 and 0.7 eV (19 and 66%). In 6 cases the energy at some charge differed by over 0.1 eV, so the other charges and the levels are less sure. On 67 bindings in 14 semiconductors, r²SCAN in VASP differed by 0.024 eV (2%) on average, and at most by 0.18 eV (43%), for Cu in InP. That leaves out five in which VASP ended in another spin state, and those in which it gave no value. In 58 tests of r²SCAN, PBEsol and RPBE on small cells, these settings gave forces within 0.5% of those at 600 eV with the default cores.", "charge": {"at_the_core": 0, "in_the_perfect_crystal": 0}, "binding_energy_eV": {"r²SCAN": 2.1, "HSE06": 2.14, "dielectric-dependent r²SCAN hybrid": 2.14}, "agreement": "All find attraction. They span 0.04 eV, or 2% of their mean size.", "by_charge": {"+2": {"r²SCAN at the core": "leaves holes in a band", "r²SCAN in the perfect crystal": "leaves holes in a band"}, "0": {"r²SCAN at the core": "4 C at 1.76–1.84 Å, 0.0 μB", "r²SCAN in the perfect crystal": "4 C at 1.77 Å, 0.0 μB", "binding_eV": {"r²SCAN": 2.1, "HSE06": 2.14}}, "−1": {"r²SCAN at the core": "4 C at 1.79–1.91 Å, 1.0 μB", "r²SCAN in the perfect crystal": "not calculated"}, "−2": {"r²SCAN at the core": "5 C at 1.80–2.17 Å, 0.0 μB", "r²SCAN in the perfect crystal": "leaves electrons in a band"}}, "charge_levels": {"about": "Transitions between the charges that count, in eV above the perfect crystal's valence edge, so with no shallow, hydrogen-like ones. HSE06 has only the charges that r²SCAN makes stable in or near its gap, at the core or in the crystal. The core's are given only within the window in which the clean core stays neutral, as judged by the clean array's bands and by opening a bond to trap two carriers. Here it's narrowed by a deeper trap, which separate runs found by relaxing a guest's charged form without the guest.", "r²SCAN": {"crystal's_gap": 4.38, "in_the_perfect_crystal": "none found", "window": [0.07, 3.77], "at_the_core": {"0/−2": 3.61}, "binding_eV_with_the_Fermi_level_at_the_window's_ends": [2.1, 2.41]}, "HSE06": {"crystal's_gap": 5.29, "in_the_perfect_crystal": "none found", "window": [0.07, 4.58], "at_the_core": {"0/−2": 4.28}, "binding_eV_with_the_Fermi_level_at_the_window's_ends": [2.14, 2.74]}}, "by_place": {"about": "r²SCAN's binding at each unlike place that it relaxed, with the charge 0 there and in the perfect crystal.", "columns": ["x from the core's middle (Å)", "y", "the clean site's volume (% over the crystal's)", "nearest atoms", "binding (eV)"], "rows": [[-0.2, -1.8, 8.4, "4 C at 1.76–1.84 Å", 2.1], [-0.2, -1.8, 7.0, "4 C at 1.75–1.84 Å", 1.98], [1.2, -1.3, 7.7, "4 C at 1.79–1.82 Å", 1.89], [1.3, 0.2, 9.7, "4 C at 1.79–1.84 Å", 1.71], [0.1, 0.8, 4.5, "4 C at 1.74–1.93 Å", 0.73], [5.2, 6.4, 0.0, "4 C at 1.77 Å", 0.0, "between the dislocations"], [-0.6, 2.9, -6.0, "4 C at 1.74–1.78 Å", -1.24]]}, "structures_in_r²SCAN": {"about": "Of the main states. Atoms are given in Å from the guest, with z along the line, and at the core y normal to {111}. The crystal's nearest neighbours are 1.54 Å apart. A Löwdin charge depends on its basis, and suits only a comparison of the two places.", "clean_core": {"period_ang": 5.03, "in_5.03_ang_of_line": {"rings_of_3_4_5_or_7_atoms": {"5": 3}, "atoms_without_their_four_usual_neighbours": {}}, "shortest_and_longest_bonds_ang": {"C–C": [1.47, 1.71]}, "least_and_greatest_bond_angle_deg": [91, 125]}, "at_the_core": {"ang_from_the_core's_middle": 1.8, "side": "away from the extra half-plane (stretched)", "clean_site's_Voronoi_volume_percent_over_the_crystal's": 8.4, "clean_site's_neighbours": {"C": 4}, "electron's_potential_energy_at_the_clean_site_over_the_far_atoms'_eV": -0.22, "nearest_atoms": "4 C at 1.76–1.84 Å", "ang_off_its_site": 0.09, "host_atoms_that_moved_over_0.3_bonds": 0, "Lowdin_charge_e": 1.02, "moment_added_to_the_cell_muB": 0.0, "atoms": ["Ge 0.00 0.00 0.00", "C -0.95 0.53 1.38", "C -0.03 -1.82 0.09", "C 1.71 0.52 0.37", "C -0.93 0.55 -1.48", "C 2.28 -0.09 -0.94", "C -1.03 2.04 1.06", "C -0.07 -0.04 -2.52", "C 0.72 -2.21 -1.13", "C -0.05 -0.04 2.61", "C -2.33 -0.08 1.22", "C -1.52 -2.19 0.02", "C 1.68 2.03 0.61", "C 0.71 -2.20 1.41", "C -2.33 -0.06 -1.37", "C 1.52 0.45 -2.21"]}, "in_the_perfect_crystal": {"nearest_atoms": "4 C at 1.77 Å", "ang_off_its_site": 0.0, "host_atoms_that_moved_over_0.3_bonds": 0, "Lowdin_charge_e": 1.05, "moment_added_to_the_cell_muB": 0.0, "relaxation_volume_from_the_cell's_pressure_ang3": 11.0, "atoms": ["Ge 0.00 0.00 0.00", "C 0.84 -0.59 -1.44", "C 0.84 -0.59 1.44", "C -1.67 -0.59 0.00", "C 0.00 1.77 0.00", "C 0.02 -0.01 -2.57", "C 0.02 -0.01 2.57", "C -2.24 -0.01 -1.27", "C -2.24 -0.01 1.27", "C -0.74 2.11 1.27", "C -0.74 2.12 -1.27", "C 1.47 2.11 0.00", "C -1.50 -2.10 0.00", "C 2.23 -0.01 1.30", "C 2.23 -0.01 -1.30", "C 0.75 -2.10 1.30", "C 0.75 -2.10 -1.30"]}}, "run_times": ["r²SCAN relaxation of the host alone in the dipole's cell, with a search for lower electronic states, in our DFT code (576 atoms): 303 s on 8 vCPUs (AMD EPYC).", "a search of a defect's sites and shapes, with the learned potential PET-MAD, 2 runs (576 atoms): 395 to 689 s each on 16 vCPUs (AMD EPYC, Intel Xeon).", "r²SCAN relaxation of the defect in the dipole's cell, with a search for lower electronic states, in our DFT code, 16 runs (576 atoms): 14 to 26 s each on one H100.", "relaxations with a learned potential, and not DFT, 7 runs (576 atoms): 7 to 21 s each on one shared H100.", "r²SCAN relaxation of the host after the guest has left, in the dipole's cell, with a search for lower electronic states, in our DFT code, 2 runs (576 atoms): 14 to 15 s each on one H100.", "HSE06 single point of the defect in the dipole's cell, with a search for lower electronic states, in our DFT code, 2 runs (576 atoms): 23 s each on one H100.", "HSE06 single point of the host alone in the dipole's cell, with a search for lower electronic states, in our DFT code (576 atoms): 27 s on one H200.", "r²SCAN relaxation of carriers that the clean core traps, in the dipole's cell, with a search for lower electronic states, in our DFT code, 2 runs (576 atoms): 332 to 744 s each on 8 vCPUs (AMD EPYC).", "dielectric-dependent r²SCAN hybrid single point of the defect in the dipole's cell, with a search for lower electronic states, in our DFT code (576 atoms): 28 s on one H100.", "dielectric-dependent r²SCAN hybrid single point of the host alone in the dipole's cell, with a search for lower electronic states, in our DFT code (576 atoms): 30 s on one H200.", "r²SCAN relaxation of the host alone in the perfect supercell, with a search for lower electronic states, in our DFT code (576 atoms): 261 s on 8 vCPUs (AMD EPYC).", "r²SCAN relaxation of the defect in the perfect supercell, with a search for lower electronic states, in our DFT code, 3 runs (576 atoms): 16 to 18 s each on one H100.", "HSE06 single point of the defect in the perfect supercell, with a search for lower electronic states, in our DFT code (576 atoms): 22 s on one H100.", "HSE06 single point of the host alone in the perfect supercell, with a search for lower electronic states, in our DFT code (576 atoms): 25 s on one H200.", "dielectric-dependent r²SCAN hybrid single point of the defect in the perfect supercell, with a search for lower electronic states, in our DFT code (576 atoms): 28 s on one H100.", "dielectric-dependent r²SCAN hybrid single point of the host alone in the perfect supercell, with a search for lower electronic states, in our DFT code (576 atoms): 42 s on one H200."]}